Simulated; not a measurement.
{"title": "First ligand exchange, on amorphous SiO₂ with 4.1 OH per nm²: SiMe₃(NC₄H₈) binds at O–H and loses NC₄H₈ as pyrrolidine", "sort": "first ligand exchange", "process": "Steps of this sort occur in an inhibitor's adsorption for area-selective deposition. These molecules and this surface are one of many combinations that were calculated for comparison, and need not be a working process.", "equation": "O–H* + SiMe₃(NC₄H₈) → O–SiMe₃* + pyrrolidine", "notation": "A star marks what is bound to the surface. Me is methyl and NC₄H₈ is pyrrolidino.", "surface": "amorphous SiO₂ with 4.1 OH per nm²", "molecules": ["SiMe₃(NC₄H₈), trimethyl(pyrrolidino)silane", "pyrrolidine"], "series": [{"series": "on several surfaces: SiMe₃(NC₄H₈) binds at X–H and loses NC₄H₈ as pyrrolidine", "what_changes": "the surface", "here": "amorphous SiO₂ with 4.1 OH per nm²"}, {"series": "on amorphous SiO₂ with 4.1 OH per nm²: SiMe₃L binds at O–H and loses L as HL", "what_changes": "the ligand L", "here": "NC₄H₈"}, {"series": "on amorphous SiO₂ with 4.1 OH per nm²: SiMe₃(NC₄H₈) binds at O–H and loses L as HL", "what_changes": "which ligand L reacts", "here": "NC₄H₈"}], "method": {"slab": "The slab was cut from a glass that the learned potential PET-MAD-S 1.6 quenched from the melt, and that r²SCAN+rVV10 relaxed to zero stress. Its lower part is held, and the cut bonds there are capped with H or OH. That potential chose which silanols to condense, and annealed the top, and r²SCAN+rVV10 then chose among several forms. This is one patch of 1.5 nm² of one glass, whose sites differ from each other and from other patches'. It has strained small rings, and hollows about 5 Å deep. For this record DFT relaxed all but the 34 held atoms of the slab's 101 (Si₂₉H₁₂O₆₀), in a periodic cell of 12.05 by 12.04 Å at 91° (1.45 nm²) that is 27.5 Å high.", "dft": "Plane-wave PAW DFT in our DFT code, with a cutoff of 540 eV (around which the plane waves fade out), the Γ point alone, Gaussian smearing of 0.01 eV and a dipole correction. Each gas is one molecule in a box, at the same cutoff. Structures were converged on r²SCAN+rVV10's own forces, to 0.03 eV/Å unless a doubt says otherwise, by our optimiser, in which a learned potential only chooses the next point. Each energy is then a single point with a search for lower electronic states, magnetic ones included. The values in HSE06-D3(BJ), rev-vdW-DF2, RPBE and ωB97M-V are such single points on r²SCAN+rVV10's structures, and not those methods' own minima or saddles. RPBE has no dispersion term, so can put a state that dispersion binds, as it does a large adsorbed molecule, far too high.", "search": "Paths were searched with the potential PET-MAD (PET-MAD-S 1.6, learned from r²SCAN without spin), with D3(BJ) added. From 7 choices of reacting atoms it relaxed 224 poses with the bonds half made, tried to climb from 32 of them to saddles, and drove the bonds from 20 other starts, and found 23 paths, repeats included. The choices were of these sorts: at an OH bonded to one Si, with that group's own hydrogen; at an OH bonded to one Si, whose proton is passed on by an OH bonded to one Si. A second learned potential made 180 further searches for saddles and relaxed 200 poses of the adsorbed gas. 5 of the lowest paths were then tried in DFT. The record gives one that runs downhill from the gas if there is one, and otherwise the lowest, preferring those without side reactions. Each saddle has a negative curvature in DFT, and was followed down on both sides. A lower path, or another reaction altogether, may exist. Any barrier between the gas and the path's start wasn't searched for in DFT.", "clusters": "A value “on a cluster” is the slab's in ωB97M-V, plus the named method's less ωB97M-V's on C7H21NOSi2, which is cut from each structure around the reacting atoms, with H on its 3 cut bonds. A gas is its own cluster. Those runs are our DFT code's, all-electron and scalar-relativistic, with the functionals in x2c-TZVPPall with added diffuse functions, and with no counterpoise correction. CCSD(T) is on restricted Hartree–Fock orbitals, with a frozen core and frozen natural orbitals, in x2c-TZVPPall, and MP2 adds the step to x2c-QZVPPall with diffuse functions, without extrapolating. Whatever the cluster leaves out, such as most of a molecule's binding by dispersion, stays the hybrid's. As a test of the cut, the change from r²SCAN+rVV10 to ωB97M-V in the barrier differs by 0.01 eV between cluster and slab, or 1% of that value.", "zero_point_terms": "They are harmonic, from the vibrations of 10 atoms at and around the reacting bonds, with all the others held. Each is for r²SCAN+rVV10's own states, and needn't suit a method whose value is between others. None is given for a value whose free molecule isn't wholly among those atoms. ", "warnings": "The optimiser's points go through the program's interface for dynamics, which can warn of a trajectory's energy whenever the search jumps to an unrelated structure. A real change of electronic state at a given structure shows against its single point, and is then listed as a doubt."}, "known_errors": ["This sort of step missed our check against measurements. Against 4 measured apparent activation energies, of silanes with silica's OH and of water with Al–CH₃, with zero-point terms added, r²SCAN+rVV10 was off by 0.27 eV on average (31% of their mean size), and too low in 2. On the same structures the error was 0.26 eV (30%) in HSE06-D3(BJ), 0.28 eV (33%) in rev-vdW-DF2, 0.48 eV (56%) in RPBE. Of 5 differences over 0.3 eV between those cases, r²SCAN+rVV10 had the right sign in 3, and was off by 0.45 eV (55%) on average. One reference was measured in supercritical CO₂, and one is our slope through two measured rates. No barrier of a metal precursor, or on a nitride, was checked. As a rough test of energies, one molecule's ligand exchanges in r²SCAN+rVV10 released this share of a whole cycle's measured heat, which includes the film's condensation: 72% for Al₂O₃.", "In 97 random steps of this kind, searched with one potential, a second search with twice the tries found a path more than 0.1 eV lower, or one with no barrier, in 16, where barriers averaged 0.9 eV. Three slower ones hadn't ended, and neither search can find a mechanism that wasn't among its routes.", "On our structures, mostly of non-metals, VASP's single points repeated 133 of r²SCAN+rVV10's barriers to 0.008 eV on average (1% of their mean size), and 159 reaction energies to 0.012 eV (1%). A finer k-mesh moved such values by under 0.01 eV on average (under 1%), and by 0.17 eV at most.", "Energies are electronic ones, extrapolated to no smearing, with no zero-point, thermal or entropy terms and no spin–orbit coupling. They hold for this slab and coverage, and the slab's size wasn't varied for this case."], "doubts": ["Some of these results are doubtful; see the notes after them."], "reacting_bonds": {"site_and_mechanism": "at an OH bonded to one Si, with that group's own hydrogen", "bonds_to_form": ["H101–N118", "Si102–O100"], "bonds_to_break": ["O100–H101"], "bonds_free_to_break_or_stay": ["Si102–N118"]}, "outcome": "One saddle was found on the path. The path's largest rise is from the path's end to the products apart.", "values": [{"quantity": "barrier", "definition": "The energy of the saddle less that of intermediate 1.", "eV": {"r²SCAN+rVV10": 0.48, "CCSD(T) on a cluster": 0.41, "HSE06-D3(BJ)": 0.53, "rev-vdW-DF2": 0.59, "RPBE": 0.88, "ωB97M-V": 0.42}, "agreement": "The slab's 4 methods with dispersion span 0.17 eV, or 35% of r²SCAN+rVV10's value.", "zero_point_term_to_add_eV": {"r²SCAN+rVV10": 0.03}}, {"quantity": "saddle's energy from the gas", "definition": "The energy of the saddle less that of the reactants apart. It's negative where the saddle lies below the gas's level.", "eV": {"r²SCAN+rVV10": -0.76, "CCSD(T) on a cluster": -0.78, "HSE06-D3(BJ)": -0.79, "rev-vdW-DF2": -0.66, "RPBE": 0.73, "ωB97M-V": -0.79}, "agreement": "The slab's 4 methods with dispersion agree on the sign, and span 0.13 eV, or 17% of r²SCAN+rVV10's value. RPBE, without dispersion, has the opposite sign to r²SCAN+rVV10."}, {"quantity": "reverse barrier", "definition": "The energy of the saddle less that of the path's end.", "eV": {"r²SCAN+rVV10": 1.12, "CCSD(T) on a cluster": 1.09, "HSE06-D3(BJ)": 1.19, "rev-vdW-DF2": 1.14, "RPBE": 1.53, "ωB97M-V": 1.07}, "agreement": "The slab's 4 methods with dispersion span 0.12 eV, or 11% of r²SCAN+rVV10's value.", "zero_point_term_to_add_eV": {"r²SCAN+rVV10": -0.03}}, {"quantity": "largest rise", "definition": "Each method's own largest rise from one state to a later one, between the reactants and the products, among the states that it calculated. In r²SCAN+rVV10 it's from the path's end to the products apart.", "eV": {"r²SCAN+rVV10": 0.92, "CCSD(T) on a cluster": 0.89, "HSE06-D3(BJ)": 0.95, "rev-vdW-DF2": 0.91, "RPBE": 0.88, "ωB97M-V": 0.88}, "agreement": "The slab's 4 methods with dispersion span 0.07 eV, or 8% of r²SCAN+rVV10's value."}, {"quantity": "adsorption energy", "definition": "The energy of the path's start less that of the reactants apart. It's negative where the gas binds, before it reacts. Only places near the reacting sites were searched.", "eV": {"r²SCAN+rVV10": -1.2, "CCSD(T) on a cluster": -1.16, "HSE06-D3(BJ)": -1.27, "rev-vdW-DF2": -1.16, "RPBE": -0.14, "ωB97M-V": -1.16}, "agreement": "The slab's 4 methods with dispersion agree on the sign, and span 0.11 eV, or 9% of r²SCAN+rVV10's value. RPBE, without dispersion, has the same sign as r²SCAN+rVV10."}, {"quantity": "reaction energy", "definition": "The energy of the products apart less that of the reactants apart. It's negative where the step releases energy. The surface after was relaxed from this path's end, and may not be in its lowest form.", "eV": {"r²SCAN+rVV10": -0.97, "CCSD(T) on a cluster": -0.98, "HSE06-D3(BJ)": -1.02, "rev-vdW-DF2": -0.89, "RPBE": -0.58, "ωB97M-V": -0.98}, "agreement": "The slab's 4 methods with dispersion agree on the sign, and span 0.13 eV, or 13% of r²SCAN+rVV10's value. RPBE, without dispersion, has the same sign as r²SCAN+rVV10."}, {"quantity": "reaction energy before anything leaves", "definition": "The energy of the path's end less that of the reactants apart.", "eV": {"r²SCAN+rVV10": -1.88, "CCSD(T) on a cluster": -1.87, "HSE06-D3(BJ)": -1.97, "rev-vdW-DF2": -1.8, "RPBE": -0.8, "ωB97M-V": -1.86}, "agreement": "The slab's 4 methods with dispersion agree on the sign, and span 0.17 eV, or 9% of r²SCAN+rVV10's value. RPBE, without dispersion, has the same sign as r²SCAN+rVV10."}, {"quantity": "desorption energy of what leaves", "definition": "The energy of the products apart less that of the path's end. It includes the surface's relaxation afterwards, and no barrier to it was searched for.", "eV": {"r²SCAN+rVV10": 0.92, "CCSD(T) on a cluster": 0.89, "HSE06-D3(BJ)": 0.95, "rev-vdW-DF2": 0.91, "RPBE": 0.22, "ωB97M-V": 0.88}, "agreement": "The slab's 4 methods with dispersion agree on the sign, and span 0.07 eV, or 8% of r²SCAN+rVV10's value. RPBE, without dispersion, has the same sign as r²SCAN+rVV10."}], "notes": ["O100–H101 parted between the path's start and intermediate 1, along a rough scan that rose by 0.01 eV at most and stayed below the highest saddle.", "Where two minima follow each other on the path, the saddle between them wasn't located. They can differ in conformation or in bonding.", "A separate search over sites and conformers found no product of this equation alone that lies more than 0.05 eV below this path's.", "No rate is given, since the barrier or the vibrations that were calculated don't support one."], "states": {"about": "All of these are r²SCAN+rVV10's, unless a key names another method. An atom's number is its place in the cell, and a bonded neighbour is any atom within about 1.3 times the sum of the covalent radii, which at a saddle can be a mere contact. Energies count from the surface before the step, with any arriving gas far away. An imaginary wavenumber is from DFT's curvature along a direction that the optimiser's model gave, so its size is a lower limit. Stiff vibrations are the harmonic ones above 1300 cm⁻¹, of the atoms around the reacting bonds alone. A slab's gap and edges are those of the whole thin slab at its k-points, surface states and underside included, so they aren't the material's own. Where a molecule has no bound empty level, its LUMO is a state of its box. The dipole is the whole cell's, and is positive where its positive end is on top.", "in_order": [{"state": "the surface before the step", "is": "a minimum", "lengths_Å": {"O100–H101": 0.96}, "stiff_vibrations_per_cm": [3867], "bonded_neighbours_Å": {"O100": "H101 0.96, Si79 1.63", "H101": "O100 0.96"}, "bader_charges_e": {"O100": -1.44, "H101": 0.62}, "gap_eV": {"r²SCAN+rVV10": 6.22, "HSE06-D3(BJ)": 7.34}, "band_edges_from_the_vacuum_eV": {"r²SCAN+rVV10": {"highest_filled": -8.15, "lowest_empty": -1.93}, "HSE06-D3(BJ)": {"highest_filled": -9.09, "lowest_empty": -1.75}}, "dipole_e_Å": -0.49}, {"state": "the arriving gas", "is": "a molecule of SiC₇H₁₇N", "lengths_Å": {"Si102–N118": 1.73}, "bonded_neighbours_Å": {"Si102": "N118 1.73, C107 1.87, C103 1.87, C111 1.88", "N118": "C117 1.46, C119 1.46, Si102 1.73"}, "bader_charges_e": {"Si102": 3.02, "N118": -1.5}, "homo_lumo_gap_eV": {"r²SCAN+rVV10": 4.8, "HSE06-D3(BJ)": 5.15}}, {"state": "the path's start", "is": "a minimum", "energy_eV": -1.2, "lengths_Å": {"H101–N118": 1.51, "Si102–O100": 3.38, "O100–H101": 1.07, "Si102–N118": 1.77}, "stiff_vibrations_per_cm": [1386, 1832], "bonded_neighbours_Å": {"O100": "H101 1.07, Si79 1.61", "H101": "O100 1.07", "Si102": "N118 1.77, C103 1.86, C111 1.87, C107 1.87", "N118": "C117 1.50, C119 1.50, Si102 1.77"}, "bader_charges_e": {"O100": -1.52, "H101": 0.61, "Si102": 3.0, "N118": -1.45, "sum over the atoms from the gas": 0.15}, "gap_eV": {"r²SCAN+rVV10": 4.75, "HSE06-D3(BJ)": 5.66}, "dipole_e_Å": -0.07}, {"state": "intermediate 1", "is": "a minimum", "energy_eV": -1.25, "lengths_Å": {"H101–N118": 1.1, "Si102–O100": 3.37, "O100–H101": 1.51, "Si102–N118": 1.83}, "stiff_vibrations_per_cm": [1443, 1529, 2172], "bonded_neighbours_Å": {"O100": "Si79 1.58", "H101": "N118 1.10", "Si102": "N118 1.83, C103 1.85, C111 1.86, C107 1.86", "N118": "H101 1.10, C117 1.51, C119 1.52, Si102 1.83"}, "bader_charges_e": {"O100": -1.57, "H101": 0.54, "Si102": 2.99, "N118": -1.4}, "gap_eV": {"r²SCAN+rVV10": 5.56, "HSE06-D3(BJ)": 6.6}, "dipole_e_Å": 0.24}, {"state": "the saddle", "is": "a saddle", "energy_eV": -0.76, "lengths_Å": {"H101–N118": 1.02, "Si102–O100": 1.88, "O100–H101": 2.13, "Si102–N118": 2.05}, "angles_deg": {"O100–H101–N118": 99, "Si102–N118–H101": 104, "H101–O100–Si102": 77, "N118–Si102–O100": 79}, "imaginary_wavenumber_per_cm": 50, "stiff_vibrations_per_cm": [1452, 3482], "bonded_neighbours_Å": {"O100": "Si79 1.59, Si102 1.88", "H101": "N118 1.02", "Si102": "O100 1.88, C107 1.89, C103 1.90, C111 1.93, N118 2.05", "N118": "H101 1.02, C119 1.50, C117 1.51, Si102 2.05"}, "bader_charges_e": {"O100": -1.66, "H101": 0.4, "Si102": 3.01, "N118": -1.18}, "gap_eV": {"r²SCAN+rVV10": 4.44, "HSE06-D3(BJ)": 5.29}, "dipole_e_Å": -0.5}, {"state": "the path's end", "is": "a minimum", "energy_eV": -1.88, "lengths_Å": {"H101–N118": 1.02, "Si102–O100": 1.69, "O100–H101": 5.64, "Si102–N118": 5.15}, "stiff_vibrations_per_cm": [1454, 3475], "bonded_neighbours_Å": {"O100": "Si79 1.61, Si102 1.69", "H101": "N118 1.02", "Si102": "O100 1.69, C107 1.85, C111 1.86, C103 1.86", "N118": "H101 1.02, C119 1.48, C117 1.48"}, "bader_charges_e": {"O100": -1.68, "H101": 0.37, "Si102": 3.04, "N118": -1.04}, "gap_eV": {"r²SCAN+rVV10": 4.92, "HSE06-D3(BJ)": 5.89}, "dipole_e_Å": -0.24}, {"state": "the surface after the step", "is": "a minimum", "lengths_Å": {"Si102–O100": 1.68}, "bonded_neighbours_Å": {"O100": "Si79 1.61, Si102 1.68", "Si102": "O100 1.68, C111 1.85, C107 1.86, C103 1.86"}, "bader_charges_e": {"O100": -1.69, "Si102": 3.05}, "gap_eV": {"r²SCAN+rVV10": 5.82, "HSE06-D3(BJ)": 6.69}, "band_edges_from_the_vacuum_eV": {"r²SCAN+rVV10": {"highest_filled": -7.49, "lowest_empty": -1.67}, "HSE06-D3(BJ)": {"highest_filled": -8.16, "lowest_empty": -1.47}}, "dipole_e_Å": -0.3}, {"state": "the leaving gas", "is": "a molecule of C₄H₉N", "lengths_Å": {"H101–N118": 1.01}, "stiff_vibrations_per_cm": [1399, 3517], "bonded_neighbours_Å": {"H101": "N118 1.01", "N118": "H101 1.01, C119 1.46, C117 1.46"}, "bader_charges_e": {"H101": 0.34, "N118": -1.02}, "homo_lumo_gap_eV": {"r²SCAN+rVV10": 5.13, "HSE06-D3(BJ)": 5.57}}]}, "structures": {"about": "Positions in Å of the reacting groups and the atoms that hold them, with the vacuum along +z. The slab is periodic in its plane, so two bonded atoms may be printed a cell apart. The minima and saddles are r²SCAN+rVV10's.", "the path's start": "Si79 11.22 6.57 14.85; O100 11.23 5.28 15.80; H101 12.14 4.86 16.18; Si102 12.86 3.95 18.44; C103 12.46 5.62 19.16; H104 12.08 5.52 20.18; H105 13.33 6.27 19.19; H106 11.69 6.12 18.56; C107 11.34 2.87 18.39; H108 10.66 3.18 17.59; H109 11.60 1.81 18.27; H110 10.78 2.95 19.32; C111 14.21 3.08 19.41; H112 13.87 2.89 20.43; H113 14.46 2.12 18.96; H114 15.12 3.67 19.47; C115 15.49 4.56 15.62; C116 15.21 3.07 15.74; C117 13.70 3.02 15.95; N118 13.38 4.23 16.77; C119 14.53 5.18 16.64; H120 16.52 4.83 15.81; H121 15.24 4.90 14.61; H122 15.52 2.50 14.87; H123 15.73 2.65 16.61; H124 13.17 3.08 14.99; H125 13.37 2.11 16.45; H126 15.04 5.30 17.60; H127 14.18 6.17 16.34", "the saddle": "Si79 11.23 6.57 14.86; O100 11.28 5.27 15.78; H101 12.92 4.05 15.19; Si102 11.98 4.67 17.41; C103 11.41 6.30 18.20; H104 11.38 6.21 19.29; H105 12.10 7.10 17.97; H106 10.42 6.61 17.86; C107 10.72 3.28 17.59; H108 10.25 3.00 16.65; H109 11.14 2.39 18.08; H110 9.91 3.62 18.24; C111 13.23 4.28 18.83; H112 12.62 4.11 19.72; H113 13.89 3.41 18.72; H114 13.86 5.14 19.07; C115 15.69 3.80 15.49; C116 15.33 2.50 16.20; C117 13.80 2.51 16.23; N118 13.38 3.95 16.10; C119 14.64 4.76 16.05; H120 16.70 4.14 15.69; H121 15.57 3.70 14.41; H122 15.73 1.62 15.70; H123 15.73 2.51 17.22; H124 13.38 1.96 15.38; H125 13.39 2.08 17.14; H126 14.90 5.05 17.07; H127 14.48 5.66 15.45", "the path's end": "Si79 11.21 6.62 14.88; O100 11.23 5.39 15.92; H101 14.26 0.72 15.01; Si102 11.35 5.32 17.61; C103 10.29 6.69 18.30; H104 10.31 6.68 19.39; H105 10.64 7.67 17.97; H106 9.24 6.59 17.99; C107 10.70 3.65 18.08; H108 9.62 3.57 17.90; H109 11.17 2.84 17.52; H110 10.86 3.46 19.14; C111 13.12 5.58 18.09; H112 13.23 5.52 19.18; H113 13.79 4.83 17.65; H114 13.47 6.57 17.77; C115 15.47 2.81 16.10; C116 15.65 1.78 17.23; C117 14.50 0.77 17.03; N118 13.79 1.16 15.79; C119 14.02 2.62 15.69; H120 15.70 3.83 16.41; H121 16.12 2.57 15.26; H122 16.63 1.31 17.18; H123 15.57 2.26 18.21; H124 14.84 -0.26 16.94; H125 13.79 0.81 17.86; H126 13.33 3.11 16.38; H127 13.78 2.97 14.68"}, "notes_on_the_results": {"doubts": ["One of the potential's lowest adsorbed complexes reacted as DFT relaxed it, by this step or another, so there may be a way with no barrier, or a deeper well before the saddle."]}, "run_times": ["search for the step's paths with the learned potential PET-MAD and D3(BJ) (127 atoms): 5,476 s on 16 vCPUs (AMD EPYC).", "first guesses at the step's saddles with the learned potential PET-MAD and D3(BJ) (127 atoms): 466 s on 16 vCPUs (AMD EPYC).", "searches for saddles and their ends with a learned potential, and not DFT, 3 runs (127 atoms): 50 to 397 s each on one shared H100.", "turning groups about their bonds, with no energies: 4 s on 4 vCPUs (AMD EPYC).", "relaxations with a learned potential, and not DFT, 2 runs (113 to 127 atoms): 30 to 38 s each on one shared H100.", "checks of the proposed structures with the learned potential PET-MAD and D3(BJ), 2 runs (127 atoms): 63 to 322 s each on 8 vCPUs (Intel Xeon).", "r²SCAN+rVV10 relaxation in our DFT code, with the learned potential PET-MAD choosing the steps, 10 runs (101 to 127 atoms): 30 to 163 s each on 16 vCPUs (AMD EPYC, Intel Xeon).", "r²SCAN+rVV10 single point in our DFT code, with a search for lower electronic states, 14 runs (101 to 127 atoms): 40 to 117 s each on 16 vCPUs (AMD EPYC, Intel Xeon).", "r²SCAN+rVV10 relaxation of a molecule in our DFT code, with the learned potential PET-MAD choosing the steps, 3 runs (14 to 26 atoms): 35 to 70 s each on 8 vCPUs (AMD EPYC, Intel Xeon).", "r²SCAN+rVV10 single point of a molecule in our DFT code, with a search for lower electronic states, 3 runs (14 to 26 atoms): 40 to 56 s each on 8 vCPUs (AMD EPYC).", "r²SCAN+rVV10 search for saddles and their ends in our DFT code, with the learned potential PET-MAD choosing the steps (127 atoms): 5,548 s on 16 vCPUs (AMD EPYC).", "search for the lowest product with the learned potential PET-MAD and D3(BJ) (127 atoms): 747 s on 16 vCPUs (AMD EPYC).", "rev-vdW-DF2 single point of a molecule in our DFT code, with a search for lower electronic states, 2 runs (14 to 26 atoms): 33 to 54 s each on 8 vCPUs (AMD EPYC, Intel Xeon).", "RPBE single point of a molecule in our DFT code, with a search for lower electronic states, 2 runs (14 to 26 atoms): 20 to 33 s each on 8 vCPUs (AMD EPYC, Intel Xeon).", "HSE06-D3(BJ) single point of a molecule in our DFT code, with a search for lower electronic states (26 atoms): 10 s on one H200.", "ωB97M-V single point of a molecule in our DFT code, with a search for lower electronic states (26 atoms): 15 s on one H200.", "HSE06-D3(BJ) single point of a molecule in our DFT code, with a search for lower electronic states (14 atoms): 45 s on 8 vCPUs (Intel Xeon).", "ωB97M-V single point of a molecule in our DFT code, with a search for lower electronic states (14 atoms): 110 s on 8 vCPUs (AMD EPYC).", "rev-vdW-DF2 single point in our DFT code, with a search for lower electronic states, 2 runs (101 to 127 atoms): 30 to 69 s each on 16 vCPUs (AMD EPYC).", "RPBE single point in our DFT code, with a search for lower electronic states, 2 runs (101 to 127 atoms): 18 to 37 s each on 16 vCPUs (AMD EPYC).", "HSE06-D3(BJ) single point in our DFT code, with a search for lower electronic states, 2 runs (101 to 127 atoms): 13 to 15 s each on one H200.", "ωB97M-V single point in our DFT code, with a search for lower electronic states, 2 runs (101 to 127 atoms): 27 to 30 s each on one H200.", "rev-vdW-DF2 single points on 4 structures in our DFT code, with a search for lower electronic states (127 atoms): 238 s on 16 vCPUs (AMD EPYC).", "RPBE single points on 4 structures in our DFT code, with a search for lower electronic states (127 atoms): 176 s on 16 vCPUs (AMD EPYC).", "HSE06-D3(BJ) single points on 4 structures in our DFT code, with a search for lower electronic states (127 atoms): 47 s on one H200.", "ωB97M-V single points on 4 structures in our DFT code, with a search for lower electronic states (127 atoms): 88 s on one H200.", "r²SCAN+rVV10 force constants by finite differences in our DFT code, 6 runs (101 to 127 atoms): 128 to 793 s each on 16 vCPUs (AMD EPYC, Intel Xeon).", "r²SCAN+rVV10 force constants by finite differences in our DFT code, 2 runs (14 to 26 atoms): 119 to 711 s each on 8 vCPUs (AMD EPYC, Intel Xeon).", "single points of a molecule or a capped cluster in HSE06-D3(BJ), ωB97M-V, r²SCAN+rVV10, in a triple-zeta basis, in our DFT code, 8 runs (6 to 32 atoms): 5 to 50 s each on 8 vCPUs (AMD EPYC).", "CCSD(T) of a molecule or a capped cluster in a triple-zeta basis, with MP2 in a quadruple-zeta one, in our DFT code, 2 runs (6 to 14 atoms): 9 to 48 s each on 8 vCPUs (AMD EPYC).", "CCSD(T) of a molecule or a capped cluster in a triple-zeta basis, with MP2 in a quadruple-zeta one, in our DFT code, 2 runs (18 to 26 atoms): 34 to 237 s each on 16 vCPUs (AMD EPYC).", "CCSD(T) of a molecule or a capped cluster in a triple-zeta basis, with MP2 in a quadruple-zeta one, in our DFT code, 4 runs (32 atoms): 160 to 308 s each on 32 vCPUs (AMD EPYC)."]}